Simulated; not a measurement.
{"material": "amorphous Si₁O₁.₇₁N₀.₁₉ on GaAs", "family": "amorphous insulators on silicon, germanium and other cubic channels", "design": {"channel": "GaAs", "host": "Si", "guest": "Si", "share": 0.1, "nitrogen": 0.1}, "what": "one periodic stack of amorphous Si₁O₁.₇₁N₀.₁₉ and GaAs(001), with two interfaces", "formula": "Ga48As40N10O99Si51", "method": "A stack is periodic, with two abrupt interfaces on GaAs(001), and has no native oxide, interlayer, hydrogen or fixed charge. Both of the channel's faces end in Ga. The insulator has just enough extra anions to take the electrons of the faces' cut bonds. The insulator was melted and quenched between the faces by the learned potential PET-MAD, with every mass set to 25 u, under restraints that keep the channel whole, its back bonds free of anions, the anions apart and the film unpolarised. Then r²SCAN relaxed it for up to about eight steps at one k-point, with the channel's inner planes held, and lined up the two sides by the potentials at their atoms. The insulator's edges are medians over 6 cells of the glass alone, which PET-MAD quenched and r²SCAN relaxed. They are from PBE0 with 1/ε∞ of exact exchange, in one snapshot of PET-MAD's zero-point and 300 K vibrations. The channel's edges are HSE06's at r²SCAN's lattice, with the valence edge raised as spin–orbit coupling raises r²SCAN's. The code is our DFT code, but for the channel's lattice and spin–orbit shift and the glass's ε∞, which are VASP's.", "check_against_measurements": {"summary": "This method failed its check, against internal photoemission from one group on 12 channels and photoemission from seven groups on silicon. Between channels, a change in the insulator's conduction edge over the channel's valence edge was 0.68 eV off (root mean square), where 0.5 was allowed and predicting no change gives 0.70. A change of insulator was 0.69 eV off for electrons, against 0.64, and 0.87 for holes, against 0.92. Without silica, both were about twice as far off as predicting no change. Against internal photoemission, the conduction edges of insulators other than silica lay 0.5 eV too low on silicon, on average, and 0.5 eV too high on germanium. Barriers for holes were 0.7 eV too high on average, and Al₂O₃'s and HfO₂'s on silicon 0.9 to 2.3 eV too high. Nine of the alloy channels weren't compared, SiGe among them. The channel's gap, which the barrier for electrons subtracts, is unchecked, as are the density, the permittivity and the bonds.", "properties": {}}, "caveats": ["The potential feels no long-range field, and it sets where the ions near the interface end up, and so the interface's dipole. Melting eight pairs again in r²SCAN moved their mean barriers by up to 0.7 eV, and the standard errors leave that out.", "A stack has a gap if r²SCAN gives it over 0.3 eV at its one k-point. The others are averaged in, and the mean is unsound if they are the majority.", "By our own rule, a cell is partly crystallised if its cations' strongest Bragg peak is over half a perfect crystal's. Glassy ones have 0.15 to 0.4 of it, and some lie between.", "The hybrid's gaps of these glasses can miss those of real films by about 2 eV either way. Silica's is 9.9 eV against a measured 8.9 (Afanas'ev and Stesmans, 2000)."], "this_stack": {"electron_barrier_ev": 4.739, "hole_barrier_ev": 2.576, "r2scan_gap_at_one_k_point_ev": 0.059}, "mean_of_all_stacks": {"electron_barrier_ev": 3.853, "hole_barrier_ev": 3.462, "percent_with_a_gap": 70.0}, "partly_crystallised": false, "strongest_bragg_peak_of_the_cations": 0.235, "mean_atom_of_the_channel_faces": {"bonds_to_insulator_anions": 2.0, "bonds_to_insulator_cations": 0.188, "bonds_along_the_face": 0.0, "share_with_under_four_bonds": 0.062}, "largest_force_left_ev_angstrom": 0.159, "quench_ps": 13.8, "structure_from_learned_potential": {"lattice_angstrom": [[11.336, 0.0, 0.0], [0.0, 11.336, 0.0], [0.0, 0.0, 32.972]], "sites_fractional": [["Ga", 0.9493, 0.9492, 0.4336], ["Ga", 0.248, 0.2378, 0.4371], ["Ga", 0.0171, 0.5162, 0.4193], ["Ga", 0.2406, 0.7491, 0.4274], ["Ga", 0.5182, 0.0442, 0.4337], ["Ga", 0.7398, 0.2565, 0.4311], ["Ga", 0.5374, 0.5532, 0.4372], ["Ga", 0.7455, 0.7494, 0.4073], ["As", 0.1313, 0.3647, 0.3881], ["As", 0.3755, 0.1347, 0.3877], ["As", 0.1142, 0.8776, 0.3877], ["As", 0.384, 0.6326, 0.3891], ["As", 0.6185, 0.3886, 0.3909], ["As", 0.8689, 0.1196, 0.3925], ["As", 0.6114, 0.8943, 0.3842], ["As", 0.8806, 0.6194, 0.377], ["Ga", 0.999, 0.2458, 0.3456], ["Ga", 0.2508, 0.0018, 0.3452], ["Ga", 0.008, 0.7558, 0.3403], ["Ga", 0.2554, 0.4994, 0.3456], ["Ga", 0.4989, 0.2576, 0.3447], ["Ga", 0.7508, 0.0056, 0.3434], ["Ga", 0.4964, 0.7534, 0.3428], ["Ga", 0.7434, 0.4908, 0.3419], ["As", 0.125, 0.125, 0.3008], ["As", 0.375, 0.375, 0.3008], ["As", 0.125, 0.625, 0.3008], ["As", 0.375, 0.875, 0.3008], ["As", 0.625, 0.125, 0.3008], ["As", 0.875, 0.375, 0.3008], ["As", 0.625, 0.625, 0.3008], ["As", 0.875, 0.875, 0.3008], ["Ga", 0.0, 0.0, 0.2579], ["Ga", 0.25, 0.25, 0.2579], ["Ga", 0.0, 0.5, 0.2579], ["Ga", 0.25, 0.75, 0.2579], ["Ga", 0.5, 0.0, 0.2579], ["Ga", 0.75, 0.25, 0.2579], ["Ga", 0.5, 0.5, 0.2579], ["Ga", 0.75, 0.75, 0.2579], ["As", 0.125, 0.375, 0.2149], ["As", 0.375, 0.125, 0.2149], ["As", 0.125, 0.875, 0.2149], ["As", 0.375, 0.625, 0.2149], ["As", 0.625, 0.375, 0.2149], ["As", 0.875, 0.125, 0.2149], ["As", 0.625, 0.875, 0.2149], ["As", 0.875, 0.625, 0.2149], ["Ga", 0.0, 0.25, 0.1719], ["Ga", 0.25, 0.0, 0.1719], ["Ga", 0.0, 0.75, 0.1719], ["Ga", 0.25, 0.5, 0.1719], ["Ga", 0.5, 0.25, 0.1719], ["Ga", 0.75, 0.0, 0.1719], ["Ga", 0.5, 0.75, 0.1719], ["Ga", 0.75, 0.5, 0.1719], ["As", 0.125, 0.125, 0.1289], ["As", 0.375, 0.375, 0.1289], ["As", 0.125, 0.625, 0.1289], ["As", 0.375, 0.875, 0.1289], ["As", 0.625, 0.125, 0.1289], ["As", 0.875, 0.375, 0.1289], ["As", 0.625, 0.625, 0.1289], ["As", 0.875, 0.875, 0.1289], ["Ga", 0.9983, 0.0027, 0.0843], ["Ga", 0.2492, 0.2507, 0.0829], ["Ga", 0.0027, 0.495, 0.0853], ["Ga", 0.2501, 0.7532, 0.0893], ["Ga", 0.4991, 0.0046, 0.087], ["Ga", 0.7545, 0.2481, 0.0814], ["Ga", 0.4995, 0.5027, 0.0867], ["Ga", 0.7567, 0.7491, 0.0853], ["As", 0.1111, 0.3635, 0.0413], ["As", 0.3958, 0.1323, 0.0396], ["As", 0.1453, 0.8801, 0.044], ["As", 0.3789, 0.6381, 0.0476], ["As", 0.6229, 0.3913, 0.0415], ["As", 0.8781, 0.1165, 0.0385], ["As", 0.6329, 0.8859, 0.0461], ["As", 0.8843, 0.629, 0.0402], ["Ga", 0.9183, 0.2813, 0.9806], ["Ga", 0.3031, 0.9744, 0.001], ["Ga", 0.0412, 0.7407, 0.0028], ["Ga", 0.2408, 0.5075, 0.014], ["Ga", 0.5364, 0.2525, 0.9917], ["Ga", 0.7033, 0.0399, 0.9963], ["Ga", 0.5132, 0.7579, 0.0062], ["Ga", 0.7306, 0.5305, 0.9972], ["O", 0.3219, 0.1168, 0.6652], ["Si", 0.2713, 0.5146, 0.8755], ["O", 0.8253, 0.8292, 0.4511], ["N", 0.169, 0.6309, 0.6959], ["O", 0.0293, 0.1108, 0.5369], ["O", 0.3488, 0.5305, 0.7389], ["O", 0.872, 0.0215, 0.7316], ["O", 0.394, 0.3765, 0.541], ["O", 0.2363, 0.7213, 0.7672], ["O", 0.4267, 0.8767, 0.5368], ["O", 0.0896, 0.4375, 0.6548], ["Si", 0.1555, 0.2902, 0.9019], ["Si", 0.4277, 0.6813, 0.8334], ["Si", 0.3495, 0.4033, 0.7604], ["O", 0.4477, 0.214, 0.5942], ["Si", 0.938, 0.3434, 0.856], ["Si", 0.8009, 0.927, 0.7598], ["Si", 0.9694, 0.1144, 0.7143], ["Si", 0.331, 0.9108, 0.8678], ["Si", 0.9154, 0.193, 0.544], ["O", 0.5334, 0.5947, 0.6532], ["O", 0.6402, 0.866, 0.5742], ["Si", 0.8852, 0.4184, 0.5009], ["O", 0.2051, 0.9215, 0.8915], ["O", 0.1447, 0.1551, 0.4674], ["O", 0.6275, 0.8532, 0.4956], ["O", 0.0241, 0.8365, 0.5726], ["Si", 0.842, 0.525, 0.9136], ["O", 0.8128, 0.3676, 0.4631], ["Si", 0.0849, 0.6252, 0.9361], ["Si", 0.6953, 0.7866, 0.6106], ["O", 0.0972, 0.0573, 0.6998], ["Si", 0.922, 0.83, 0.828], ["Si", 0.511, 0.9219, 0.9334], ["N", 0.2078, 0.3622, 0.7716], ["O", 0.9723, 0.5388, 0.9337], ["O", 0.6116, 0.5129, 0.7817], ["Si", 0.5669, 0.8079, 0.7593], ["O", 0.5925, 0.8114, 0.9172], ["O", 0.7743, 0.6525, 0.9082], ["N", 0.203, 0.6739, 0.5883], ["O", 0.296, 0.3306, 0.6347], ["O", 0.0142, 0.314, 0.8974], ["O", 0.6109, 0.8065, 0.6482], ["O", 0.3689, 0.4497, 0.9879], ["O", 0.831, 0.2492, 0.851], ["O", 0.9742, 0.0172, 0.6185], ["O", 0.4463, 0.6153, 0.5803], ["O", 0.9234, 0.8425, 0.876], ["O", 0.5224, 0.578, 0.8489], ["O", 0.466, 0.5244, 0.4845], ["Si", 0.5521, 0.2847, 0.7109], ["O", 0.2944, 0.7996, 0.4755], ["O", 0.8658, 0.465, 0.8696], ["N", 0.6977, 0.6385, 0.5925], ["O", 0.4224, 0.3121, 0.7326], ["Si", 0.0732, 0.7016, 0.5678], ["O", 0.5848, 0.0493, 0.5327], ["O", 0.0676, 0.8259, 0.7272], ["O", 0.8271, 0.7921, 0.7443], ["O", 0.249, 0.1814, 0.8189], ["O", 0.4296, 0.9756, 0.8976], ["O", 0.2323, 0.4984, 0.5029], ["Si", 0.5663, 0.9092, 0.5366], ["O", 0.7967, 0.15, 0.5194], ["O", 0.3088, 0.9646, 0.8228], ["N", 0.656, 0.3859, 0.7131], ["Si", 0.5636, 0.5651, 0.6059], ["O", 0.2224, 0.3336, 0.9427], ["Si", 0.5019, 0.3225, 0.5673], ["Si", 0.109, 0.055, 0.5004], ["O", 0.8551, 0.9384, 0.8058], ["Si", 0.3606, 0.3856, 0.9448], ["Si", 0.0993, 0.7578, 0.7697], ["O", 0.807, 0.4961, 0.5317], ["O", 0.1627, 0.1487, 0.8971], ["O", 0.3494, 0.3344, 0.4628], ["O", 0.0092, 0.6459, 0.7671], ["O", 0.0913, 0.2228, 0.6246], ["O", 0.1829, 0.2633, 0.6979], ["Si", 0.0557, 0.3411, 0.762], ["O", 0.4595, 0.2842, 0.9448], ["O", 0.9127, 0.173, 0.6732], ["O", 0.2143, 0.0351, 0.9621], ["O", 0.9613, 0.6294, 0.6828], ["O", 0.5977, 0.0139, 0.9543], ["Si", 0.337, 0.9156, 0.4997], ["O", 0.9539, 0.3201, 0.5261], ["O", 0.6336, 0.1538, 0.4628], ["Si", 0.867, 0.6701, 0.7679], ["O", 0.3801, 0.7777, 0.8667], ["Si", 0.7246, 0.2754, 0.8194], ["Si", 0.1221, 0.5765, 0.4902], ["Si", 0.9435, 0.863, 0.9237], ["N", 0.0331, 0.3366, 0.8151], ["O", 0.1722, 0.5949, 0.8995], ["N", 0.0323, 0.7627, 0.9456], ["Si", 0.8153, 0.6162, 0.5595], ["O", 0.3735, 0.484, 0.9089], ["Si", 0.7333, 0.7648, 0.4848], ["Si", 0.7114, 0.4506, 0.7533], ["O", 0.6812, 0.1485, 0.803], ["O", 0.4142, 0.0021, 0.4713], ["O", 0.9971, 0.4967, 0.479], ["N", 0.4863, 0.755, 0.7948], ["O", 0.0579, 0.8284, 0.8101], ["Si", 0.394, 0.2248, 0.6406], ["O", 0.8032, 0.7175, 0.5231], ["O", 0.3977, 0.7729, 0.6336], ["O", 0.949, 0.6237, 0.5781], ["Si", 0.9655, 0.1552, 0.6281], ["O", 0.0463, 0.8225, 0.65], ["Si", 0.059, 0.5251, 0.6925], ["Si", 0.5431, 0.4623, 0.8205], ["Si", 0.5929, 0.084, 0.7712], ["Si", 0.2253, 0.1249, 0.7032], ["O", 0.384, 0.7337, 0.7035], ["Si", 0.7085, 0.7492, 0.936], ["O", 0.8033, 0.5603, 0.7483], ["O", 0.4238, 0.866, 0.9713], ["O", 0.6013, 0.2745, 0.5347], ["N", 0.6468, 0.9409, 0.7627], ["O", 0.1459, 0.6093, 0.9818], ["O", 0.9992, 0.215, 0.7475], ["O", 0.2262, 0.9897, 0.5179], ["Si", 0.9646, 0.8778, 0.6149], ["O", 0.7665, 0.4581, 0.9488], ["N", 0.2213, 0.374, 0.8645], ["O", 0.829, 0.8331, 0.6178], ["O", 0.5923, 0.1547, 0.7289], ["Si", 0.3622, 0.4332, 0.4976], ["O", 0.4188, 0.4058, 0.8041], ["O", 0.0829, 0.6807, 0.5185], ["O", 0.6187, 0.3538, 0.8403], ["O", 0.5115, 0.257, 0.6646], ["O", 0.8509, 0.7091, 0.8158], ["Si", 0.1472, 0.023, 0.92], ["Si", 0.3392, 0.6928, 0.6], ["O", 0.4639, 0.0933, 0.7917], ["Si", 0.2895, 0.654, 0.7262], ["O", 0.134, 0.623, 0.4429], ["O", 0.3081, 0.5917, 0.8363], ["O", 0.6876, 0.1981, 0.9897], ["O", 0.5669, 0.4257, 0.5936], ["O", 0.6728, 0.6643, 0.4525], ["Si", 0.3226, 0.0816, 0.7943], ["Si", 0.0603, 0.7375, 0.688], ["O", 0.0179, 0.4395, 0.7293], ["O", 0.5869, 0.7487, 0.7164], ["O", 0.6504, 0.6798, 0.9768], ["O", 0.8832, 0.2062, 0.5915], ["Si", 0.1636, 0.317, 0.6522], ["O", 0.2768, 0.0816, 0.7469], ["O", 0.8101, 0.8521, 0.9456], ["Si", 0.6542, 0.1579, 0.5139], ["Si", 0.1874, 0.3126, 0.8195], ["Si", 0.5032, 0.7299, 0.6722], ["O", 0.023, 0.9575, 0.4804], ["O", 0.7808, 0.3554, 0.7833], ["O", 0.0063, 0.9924, 0.9281]]}, "structure_after_r2scan": {"lattice_angstrom": [[11.336, 0.0, 0.0], [0.0, 11.336, 0.0], [0.0, 0.0, 32.972]], "sites_fractional": [["Ga", 0.9448, 0.9413, 0.4342], ["Ga", 0.2428, 0.2301, 0.4373], ["Ga", 0.0117, 0.5086, 0.42], ["Ga", 0.2345, 0.7418, 0.4279], ["Ga", 0.5145, 0.0374, 0.4344], ["Ga", 0.7354, 0.2467, 0.4311], ["Ga", 0.5333, 0.5454, 0.4383], ["Ga", 0.7414, 0.7439, 0.4078], ["As", 0.1285, 0.3604, 0.3884], ["As", 0.3734, 0.1302, 0.3878], ["As", 0.111, 0.8736, 0.3881], ["As", 0.3815, 0.6284, 0.3898], ["As", 0.6157, 0.3831, 0.3914], ["As", 0.8665, 0.113, 0.3928], ["As", 0.6092, 0.8899, 0.3847], ["As", 0.8778, 0.6158, 0.3777], ["Ga", 0.996, 0.2427, 0.3459], ["Ga", 0.2486, 0.9991, 0.3455], ["Ga", 0.0052, 0.7527, 0.3407], ["Ga", 0.2531, 0.497, 0.3461], ["Ga", 0.4966, 0.2544, 0.345], ["Ga", 0.7485, 0.0021, 0.3435], ["Ga", 0.4936, 0.75, 0.3432], ["Ga", 0.7404, 0.4873, 0.3424], ["As", 0.125, 0.125, 0.3008], ["As", 0.375, 0.375, 0.3008], ["As", 0.125, 0.625, 0.3008], ["As", 0.375, 0.875, 0.3008], ["As", 0.625, 0.125, 0.3008], ["As", 0.875, 0.375, 0.3008], ["As", 0.625, 0.625, 0.3008], ["As", 0.875, 0.875, 0.3008], ["Ga", 0.0, 0.0, 0.2579], ["Ga", 0.25, 0.25, 0.2579], ["Ga", 0.0, 0.5, 0.2579], ["Ga", 0.25, 0.75, 0.2579], ["Ga", 0.5, 0.0, 0.2579], ["Ga", 0.75, 0.25, 0.2579], ["Ga", 0.5, 0.5, 0.2579], ["Ga", 0.75, 0.75, 0.2579], ["As", 0.125, 0.375, 0.2149], ["As", 0.375, 0.125, 0.2149], ["As", 0.125, 0.875, 0.2149], ["As", 0.375, 0.625, 0.2149], ["As", 0.625, 0.375, 0.2149], ["As", 0.875, 0.125, 0.2149], ["As", 0.625, 0.875, 0.2149], ["As", 0.875, 0.625, 0.2149], ["Ga", 0.0, 0.25, 0.1719], ["Ga", 0.25, 0.0, 0.1719], ["Ga", 0.0, 0.75, 0.1719], ["Ga", 0.25, 0.5, 0.1719], ["Ga", 0.5, 0.25, 0.1719], ["Ga", 0.75, 0.0, 0.1719], ["Ga", 0.5, 0.75, 0.1719], ["Ga", 0.75, 0.5, 0.1719], ["As", 0.125, 0.125, 0.1289], ["As", 0.375, 0.375, 0.1289], ["As", 0.125, 0.625, 0.1289], ["As", 0.375, 0.875, 0.1289], ["As", 0.625, 0.125, 0.1289], ["As", 0.875, 0.375, 0.1289], ["As", 0.625, 0.625, 0.1289], ["As", 0.875, 0.875, 0.1289], ["Ga", 0.0039, 0.0025, 0.0828], ["Ga", 0.2465, 0.2518, 0.083], ["Ga", 0.0067, 0.4898, 0.0854], ["Ga", 0.2507, 0.7513, 0.0893], ["Ga", 0.4998, 0.0026, 0.0867], ["Ga", 0.7517, 0.2495, 0.0829], ["Ga", 0.4975, 0.5028, 0.0877], ["Ga", 0.7571, 0.7483, 0.0856], ["As", 0.1025, 0.3516, 0.0408], ["As", 0.3898, 0.1259, 0.0392], ["As", 0.1431, 0.8746, 0.0432], ["As", 0.373, 0.6292, 0.0474], ["As", 0.6169, 0.3835, 0.0421], ["As", 0.8675, 0.122, 0.0334], ["As", 0.6305, 0.8806, 0.0454], ["As", 0.8857, 0.6254, 0.0417], ["Ga", 0.8138, 0.2705, 0.9775], ["Ga", 0.2998, 0.9655, 0.0], ["Ga", 0.0417, 0.7309, 0.0028], ["Ga", 0.2364, 0.4936, 0.015], ["Ga", 0.5167, 0.2501, 0.9927], ["Ga", 0.6932, 0.0297, 0.9937], ["Ga", 0.506, 0.7492, 0.0078], ["Ga", 0.7294, 0.5269, 0.0029], ["O", 0.3104, 0.0928, 0.6657], ["Si", 0.2565, 0.4933, 0.8756], ["O", 0.8202, 0.821, 0.4522], ["N", 0.1541, 0.6028, 0.6974], ["O", 0.0247, 0.102, 0.5371], ["O", 0.3351, 0.5032, 0.7403], ["O", 0.8608, 0.9949, 0.7322], ["O", 0.3858, 0.3611, 0.5409], ["O", 0.223, 0.6943, 0.768], ["O", 0.4206, 0.8681, 0.5365], ["O", 0.0745, 0.4094, 0.6566], ["Si", 0.1415, 0.2689, 0.9038], ["Si", 0.4151, 0.657, 0.8337], ["Si", 0.336, 0.3767, 0.762], ["O", 0.4361, 0.196, 0.5946], ["Si", 0.9261, 0.3163, 0.8579], ["Si", 0.7892, 0.9016, 0.7607], ["Si", 0.9585, 0.0884, 0.7153], ["Si", 0.3209, 0.886, 0.8682], ["Si", 0.9101, 0.1822, 0.5452], ["O", 0.5221, 0.573, 0.6536], ["O", 0.6312, 0.8492, 0.5744], ["Si", 0.881, 0.4063, 0.5009], ["O", 0.1971, 0.9001, 0.8931], ["O", 0.138, 0.1467, 0.4668], ["O", 0.6203, 0.8406, 0.4953], ["O", 0.0134, 0.8164, 0.5741], ["Si", 0.8419, 0.4988, 0.9168], ["O", 0.8147, 0.3546, 0.462], ["Si", 0.0793, 0.6083, 0.9374], ["Si", 0.6825, 0.767, 0.6107], ["O", 0.0861, 0.031, 0.7009], ["Si", 0.9101, 0.8048, 0.8287], ["Si", 0.5051, 0.9028, 0.9328], ["N", 0.1943, 0.3359, 0.7735], ["O", 0.968, 0.5182, 0.938], ["O", 0.5931, 0.4819, 0.7819], ["Si", 0.5535, 0.7849, 0.76], ["O", 0.5857, 0.7881, 0.9194], ["O", 0.7634, 0.619, 0.9146], ["N", 0.19, 0.6493, 0.5892], ["O", 0.2848, 0.3084, 0.6368], ["O", 0.9986, 0.2888, 0.9006], ["O", 0.5946, 0.785, 0.6474], ["O", 0.361, 0.4254, 0.9892], ["O", 0.8145, 0.2271, 0.8546], ["O", 0.9608, 0.9944, 0.6198], ["O", 0.4347, 0.5959, 0.5809], ["O", 0.9102, 0.8179, 0.8769], ["O", 0.5088, 0.5532, 0.8497], ["O", 0.4628, 0.513, 0.4853], ["Si", 0.54, 0.2574, 0.7124], ["O", 0.2878, 0.7907, 0.4761], ["O", 0.8582, 0.4412, 0.8727], ["N", 0.6855, 0.6196, 0.5921], ["O", 0.4121, 0.2868, 0.7346], ["Si", 0.0618, 0.682, 0.5684], ["O", 0.5831, 0.0354, 0.5327], ["O", 0.0517, 0.7971, 0.7285], ["O", 0.8129, 0.7654, 0.7461], ["O", 0.2404, 0.1563, 0.8206], ["O", 0.4226, 0.952, 0.8968], ["O", 0.2289, 0.4881, 0.5021], ["Si", 0.5606, 0.896, 0.5366], ["O", 0.7923, 0.1413, 0.5195], ["O", 0.2959, 0.9382, 0.8234], ["N", 0.6476, 0.3559, 0.7145], ["Si", 0.5527, 0.5459, 0.6062], ["O", 0.2088, 0.3135, 0.9443], ["Si", 0.4911, 0.3048, 0.5679], ["Si", 0.1042, 0.0473, 0.5005], ["O", 0.8444, 0.9137, 0.8065], ["Si", 0.3459, 0.3666, 0.945], ["Si", 0.086, 0.7295, 0.7708], ["O", 0.7954, 0.4829, 0.5296], ["O", 0.1515, 0.1284, 0.8972], ["O", 0.3473, 0.3246, 0.4623], ["O", 0.9949, 0.6177, 0.7693], ["O", 0.0833, 0.1955, 0.6261], ["O", 0.1715, 0.2375, 0.6996], ["Si", 0.0432, 0.3135, 0.7637], ["O", 0.4472, 0.267, 0.9438], ["O", 0.903, 0.1502, 0.6746], ["O", 0.2029, 0.0197, 0.9625], ["O", 0.9461, 0.6015, 0.6845], ["O", 0.5925, 0.9979, 0.952], ["Si", 0.3311, 0.9076, 0.4997], ["O", 0.947, 0.3112, 0.5284], ["O", 0.6297, 0.1443, 0.4632], ["Si", 0.8531, 0.6441, 0.7698], ["O", 0.3685, 0.7524, 0.868], ["Si", 0.7096, 0.2508, 0.8219], ["Si", 0.1179, 0.5662, 0.4905], ["Si", 0.935, 0.8428, 0.9237], ["N", 0.0201, 0.3076, 0.8173], ["O", 0.1584, 0.5753, 0.8993], ["N", 0.0256, 0.7453, 0.9459], ["Si", 0.8037, 0.5996, 0.559], ["O", 0.357, 0.4672, 0.9102], ["Si", 0.728, 0.754, 0.4852], ["Si", 0.6982, 0.4234, 0.7551], ["O", 0.6679, 0.1236, 0.8057], ["O", 0.4063, 0.9931, 0.4701], ["O", 0.9939, 0.4842, 0.4794], ["N", 0.4737, 0.7302, 0.7952], ["O", 0.0462, 0.8007, 0.8114], ["Si", 0.3824, 0.2019, 0.6413], ["O", 0.7947, 0.7046, 0.5237], ["O", 0.3816, 0.7496, 0.635], ["O", 0.9377, 0.6035, 0.5773], ["Si", 0.9551, 0.1323, 0.6293], ["O", 0.0311, 0.7959, 0.6515], ["Si", 0.0438, 0.4973, 0.6941], ["Si", 0.527, 0.436, 0.8218], ["Si", 0.5818, 0.0587, 0.7732], ["Si", 0.2141, 0.099, 0.704], ["O", 0.3708, 0.7047, 0.7043], ["Si", 0.7017, 0.7273, 0.9386], ["O", 0.7879, 0.5343, 0.7508], ["O", 0.419, 0.8548, 0.9722], ["O", 0.5922, 0.2597, 0.5355], ["N", 0.6354, 0.9163, 0.7646], ["O", 0.1448, 0.598, 0.9826], ["O", 0.9878, 0.1868, 0.7495], ["O", 0.2218, 0.9832, 0.518], ["Si", 0.9522, 0.8548, 0.6163], ["O", 0.7739, 0.4229, 0.9551], ["N", 0.2064, 0.3517, 0.8661], ["O", 0.8163, 0.811, 0.6187], ["O", 0.582, 0.1295, 0.7309], ["Si", 0.3583, 0.4218, 0.4978], ["O", 0.4024, 0.3786, 0.8064], ["O", 0.0754, 0.6686, 0.5187], ["O", 0.6039, 0.3296, 0.8424], ["O", 0.4993, 0.2315, 0.666], ["O", 0.8372, 0.6838, 0.8177], ["Si", 0.1371, 0.0034, 0.9202], ["Si", 0.3252, 0.6688, 0.6012], ["O", 0.4523, 0.0673, 0.7932], ["Si", 0.2759, 0.6263, 0.7271], ["O", 0.1286, 0.6147, 0.4432], ["O", 0.2944, 0.5685, 0.8363], ["O", 0.6696, 0.1928, 0.9797], ["O", 0.5556, 0.4063, 0.5949], ["O", 0.6692, 0.6546, 0.452], ["Si", 0.311, 0.056, 0.7952], ["Si", 0.0454, 0.7093, 0.6891], ["O", 0.0031, 0.4119, 0.7312], ["O", 0.5727, 0.7311, 0.7162], ["O", 0.6454, 0.6629, 0.9805], ["O", 0.8759, 0.188, 0.5927], ["Si", 0.1521, 0.2913, 0.6539], ["O", 0.2657, 0.0563, 0.7479], ["O", 0.8029, 0.8294, 0.9467], ["Si", 0.6498, 0.1462, 0.5144], ["Si", 0.1754, 0.2857, 0.8212], ["Si", 0.489, 0.7074, 0.6725], ["O", 0.0192, 0.9482, 0.4807], ["O", 0.7668, 0.3297, 0.7858], ["O", 0.9959, 0.9727, 0.9281]]}, "definitions": "The barrier for holes is the channel's valence edge less the insulator's, and that for electrons is the insulator's conduction edge less the channel's. By our own rule, the glass's valence edge passes over one filled level for every 20 anions, which in oxides usually puts it 0.2 to 0.7 eV under the highest, and with nitrogen can put it further. Its conduction edge passes over up to as many empty levels that are spread over fewer than ten atoms.", "run_times": ["r²SCAN and HSE06 on the channel's crystal in our DFT code (8 atoms): 46 s on 16 vCPUs (Intel Xeon).", "melt, quench and vibrations of the glass with PET-MAD, 6 runs (119 atoms): 1,652 to 2,579 s each on 4 vCPUs (AMD EPYC).", "r²SCAN relaxation of the glass in our DFT code, 6 runs (119 atoms): 101 to 241 s each on 16 vCPUs (AMD EPYC, Intel Xeon).", "levels of the glass in our DFT code, once with HSE06 and twice with dielectric-dependent PBE0, 6 runs (119 atoms): 208 to 285 s each on 16 vCPUs (AMD EPYC).", "melt and quench of the insulator on the channel with PET-MAD, 10 runs (248 atoms): 570 to 1,931 s each on 16 vCPUs (AMD EPYC, Intel Xeon).", "r²SCAN relaxation of the stack in our DFT code, 10 runs (248 atoms): 221 to 701 s each on 16 vCPUs (AMD EPYC, Intel Xeon)."]}